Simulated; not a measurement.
{"formula": "Ba2CaCrO6", "space_group": "Fm-3m", "property": "phonon spectrum", "method": {"name": "harmonic phonons by finite displacements in r²SCAN", "program": "The DFT code for the forces and phonopy 4.13 for the interpolation, with our own scripts for the force constants and sums", "known_error": "In our tests of r²SCAN on insulators without moments, the highest optical frequency at Γ, without any longitudinal shift, was typically 1.3% from the measured one (91 crystals) and the entropy at 298 K 1.2% (62), with nine in ten within about 6 and 4%, but one soft polar mode was 30% too low."}, "notes": ["The force constants are from frozen waves at 3 distinct wavevectors, on a superlattice that is at least 11 Å across.", "The LO–TO splitting is from Born charges and ε∞ found by perturbation theory with r²SCAN.", "The sums over the modes are given whether or not the crystal survives to each temperature, and leave out anharmonicity and thermal expansion.", "An instability between the calculated wavevectors could be missed, as could a weak one to a uniform strain.", "The Debye temperature is that of a Debye spectrum with the same mean frequency, and can lie far from the usual one, which rests on the sound waves.", "The dispersion's lines are in the reciprocal axes of the conventional cell, and run from Γ up to the wave that doubles the primitive cell. A point with * is interpolated, which is least sure for the lowest branches, and can make a real mode imaginary. At ζ = 0 the longitudinal modes have their shift for that direction."], "values": {"has_imaginary_modes": false, "highest_frequency_cm-1": 761, "optical_frequencies_at_gamma_cm-1": [76, 76, 76, 106, 106, 106, 120, 120, 120, 185, 185, 185, 225, 225, 225, 356, 356, 356, 413, 413, 444, 444, 444, 542, 542, 542, 761], "frequencies_at_zone_boundary_cm-1": {"X": [55, 55, 77, 79, 79, 108, 126, 126, 129, 146, 187, 187, 199, 199, 246, 246, 246, 265, 393, 393, 424, 424, 427, 474, 489, 525, 525, 539, 606, 743], "L": [72, 75, 75, 80, 80, 104, 127, 140, 140, 154, 154, 169, 209, 242, 242, 267, 267, 279, 327, 327, 430, 430, 462, 462, 464, 470, 519, 519, 697, 747]}, "dispersion_cm-1": {"(ζ, 0, 0)": {"ζ = 0": [0, 0, 0, 76, 76, 76, 106, 106, 106, 120, 120, 146, 185, 185, 185, 225, 225, 325, 356, 356, 413, 413, 444, 444, 444, 453, 542, 542, 666, 761], "ζ = 1/2*": [57, 57, 86, 86, 92, 93, 101, 127, 127, 133, 133, 192, 202, 202, 218, 237, 237, 265, 363, 363, 422, 441, 441, 453, 459, 474, 536, 536, 657, 755], "ζ = 1": [55, 55, 77, 79, 79, 108, 126, 126, 129, 146, 187, 187, 199, 199, 246, 246, 246, 265, 393, 393, 424, 424, 427, 474, 489, 525, 525, 539, 606, 743]}, "(ζ, ζ, 0)": {"ζ = 0": [0, 0, 0, 76, 76, 76, 106, 106, 106, 120, 120, 146, 185, 185, 185, 225, 225, 325, 356, 356, 413, 413, 444, 444, 444, 453, 542, 542, 666, 761], "ζ = 1/2*": [61, 67, 78, 84, 91, 108, 131, 135, 140, 146, 156, 194, 195, 225, 240, 253, 265, 280, 318, 372, 408, 436, 458, 460, 472, 474, 517, 535, 672, 748], "ζ = 1": [55, 55, 77, 79, 79, 108, 126, 126, 129, 146, 187, 187, 199, 199, 246, 246, 246, 265, 393, 393, 424, 424, 427, 474, 489, 525, 525, 539, 606, 743]}, "(ζ, ζ, ζ)": {"ζ = 0": [0, 0, 0, 76, 76, 76, 106, 106, 106, 120, 120, 146, 185, 185, 185, 225, 225, 325, 356, 356, 413, 413, 444, 444, 444, 453, 542, 542, 666, 761], "ζ = 1/4*": [52, 52, 79, 96, 96, 101, 104, 114, 114, 136, 136, 160, 180, 215, 215, 247, 247, 308, 340, 340, 432, 432, 443, 443, 456, 459, 533, 533, 678, 757], "ζ = 1/2": [72, 75, 75, 80, 80, 104, 127, 140, 140, 154, 154, 169, 209, 242, 242, 267, 267, 279, 327, 327, 430, 430, 462, 462, 464, 470, 519, 519, 697, 747]}}, "density_of_states": {"bin_width_cm-1": 40, "percent_of_modes": [0, 11, 11, 12, 8, 8, 9, 1, 4, 3, 7, 10, 4, 6, 0, 0, 2, 0, 3, 0]}, "mean_frequency_cm-1": 290, "mean_frequency_by_element_cm-1": {"Ba": 90, "Ca": 262, "Cr": 290, "O": 361}, "debye_temperature_of_the_mean_frequency_K": 556, "widest_gap_cm-1": 64, "branch_groups": [{"branches": 28, "range_cm-1": [0, 542], "kinetic_energy_percent": {"O": 58, "Ba": 21, "Ca": 11, "Cr": 10}}, {"branches": 1, "range_cm-1": [606, 697], "kinetic_energy_percent": {"O": 89}}, {"branches": 1, "range_cm-1": [742, 761], "kinetic_energy_percent": {"O": 99}}], "zero_point_energy_meV_per_atom": 53.9, "vibrational_free_energy_meV_per_atom": {"50 K": 53, "100 K": 51, "200 K": 38, "298 K": 16, "600 K": -89, "1000 K": -285}, "vibrational_entropy_J_per_K_mol_atoms": {"50 K": 2.4, "100 K": 7.7, "200 K": 17.4, "298 K": 25.0, "600 K": 40.7, "1000 K": 53.0}, "isochoric_heat_capacity_J_per_K_mol_atoms": {"50 K": 5.0, "100 K": 10.6, "200 K": 17.3, "298 K": 20.6, "600 K": 23.6, "1000 K": 24.4}, "isochoric_specific_heat_at_298_K_J_per_g_K": 0.444, "mean_on_site_force_constant_N_per_m": {"Ba": 84, "Ca": 177, "Cr": 317, "O": 155}, "rms_displacement_along_one_axis_at_298_K_Å": {"Ba": 0.093, "Ca": 0.069, "Cr": 0.068, "O": 0.102}, "rms_displacement_along_one_axis_at_0_K_Å": {"Ba": 0.039, "Ca": 0.043, "Cr": 0.039, "O": 0.064}}, "structure": {"cell": {"a": 8.208}, "sites": [["Ba", "8c", 0.25, 0.25, 0.25], ["Ca", "4a", 0, 0, 0], ["Cr", "4b", 0.5, 0.5, 0.5], ["O", "24e", 0.2768, 0, 0]], "relaxed_in": "r²SCAN", "starting_structure": "a calculated one from the Open Quantum Materials Database"}, "ground_state": {"method": "r²SCAN", "program": "dft", "energy_above_hull_meV_per_atom": 98, "magnetic_order": "none"}, "notes_on_the_results": {"notes": ["The optical frequencies at Γ are without the shift of the longitudinal modes, which takes none above the highest.", "The zone's boundary is listed only where a wave doubles the cell. The softest mode there has 90% of its kinetic energy on Ba, and moves the atoms mostly across the wavevector. Ba moves furthest.", "The remaining notes are on the crystal's structure and ground state.", "At its size, the gap in r²SCAN is typically 20 to 40% too narrow, by our tests, and can be under half the real one."]}, "run_times": {"this_property": ["r²SCAN single point (10 atoms, 8×8×8 k-mesh): 16 s on 4 vCPUs (Intel Xeon).", "r²SCAN single point, 12 runs: from 19 s (10 atoms, 8×8×8 k-mesh) to 60 s (20 atoms, 256 k-points) on 16 vCPUs (Intel Xeon), summing to 8.2 min.", "r²SCAN DFPT permittivity and Born charges with their ground state (10 atoms, 7×7×7 k-mesh, further k-points of its own for the field's response): 12 s on 16 vCPUs (Intel Xeon).", "phonopy, phonon spectrum and thermal properties from given force constants (10 atoms): 3 s on 4 vCPUs (Intel Xeon).", "phonopy, phonon density of states from given force constants (10 atoms): 2 s on 4 vCPUs (Intel Xeon).", "phonopy, phonon dispersion from given force constants (10 atoms): 2 s on 4 vCPUs (Intel Xeon).", "Together these used 2.3 vCPU-hours."]}}